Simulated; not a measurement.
{"formula": "Cs2Zn(SO4)2·6H2O", "space_group": "P2_1/c", "property": "band gap under pressure", "method": {"name": "r²SCAN, from cells of slightly less and more volume with the shape and atoms relaxed, at 0 K", "program": "dft", "known_error": "In our tests of r²SCAN on nine mostly stiff crystals without moments, the gap's dE/d ln V was on average 1.0 eV from the measured one and its dE/dP 7 meV per GPa, though a soft crystal's error per GPa can be many times that."}, "notes": ["The remaining notes are on the crystal's structure and ground state.", "The gap in r²SCAN is typically 20 to 30% too narrow, by our tests."], "values": {"gap_slope_with_pressure_meV_per_GPa": 173, "gap_slope_with_log_volume_eV": -4.65, "least_direct_gap_slope_with_log_volume_eV": -4.69, "hydrostatic_bulk_modulus_GPa": 26.9}, "structure": {"cell": {"a": 6.37, "b": 12.784, "c": 9.281, "beta": 106.84}, "sites": [["Cs", "4e", 0.355, 0.1449, 0.6291], ["Zn", "2a", 0, 0, 0], ["H", "4e", 0.0163, 0.6826, 0.6529], ["H", "4e", 0.0741, 0.5962, 0.7773], ["H", "4e", 0.0875, 0.1294, 0.2354], ["H", "4e", 0.3176, 0.0991, 0.2092], ["H", "4e", 0.3083, 0.6392, 0.5235], ["H", "4e", 0.3329, 0.5603, 0.4026], ["S", "4e", 0.2588, 0.6455, 0.1047], ["O", "4e", 0.0105, 0.1089, 0.8278], ["O", "4e", 0.0579, 0.6817, 0.1413], ["O", "4e", 0.1615, 0.1127, 0.1593], ["O", "4e", 0.1995, 0.5788, 0.9689], ["O", "4e", 0.294, 0.5644, 0.4972], ["O", "4e", 0.3865, 0.7373, 0.0811], ["O", "4e", 0.3972, 0.5833, 0.2331]], "relaxed_in": "r²SCAN", "starting_structure": "a measured one from the Crystallography Open Database"}, "ground_state": {"method": "r²SCAN", "program": "dft", "energy_above_hull_meV_per_atom": 0, "band_gap_eV": 5.56, "magnetic_order": "none"}, "notes_on_the_results": {"notes": ["With 2% less and more volume (steps of 0.02 in ln V), and the shape and atoms relaxed, the pressure changes by +0.57 and −0.51 GPa, which is a bulk modulus of 26.9 GPa. Each 1% of volume changes a by 0.32%, b by 0.31% and c by 0.29%, and the angles too.", "The r²SCAN gap changes by +93 meV when squeezed and by −93 meV when stretched, so dE/d ln V is −4.65 eV and dE/dP is 172.9 meV per GPa.", "The least direct gap changes by +94 meV when squeezed and by −94 meV when stretched, so its dE/d ln V is −4.69 eV and its dE/dP is 174.6 meV per GPa."]}, "run_times": {"this_property": ["r²SCAN relaxation in a fixed cell, 9 runs (62 atoms, 63 k-points): from 34 s (3 steps) to 2.7 min (6 steps) on 16 vCPUs, summing to 10 min.", "r²SCAN single point with band energies, 3 runs (62 atoms, 12 k-points, bands at 35 k-points): 12 to 19 s each on 16 vCPUs (AMD EPYC), summing to 49 s.", "Together these used 2.9 vCPU-hours."]}}